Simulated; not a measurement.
{"fragment": "CH3", "formula": "CH3", "face": "Ir(111)", "about": "Part of a network of reactions for the thermal atomic layer deposition of Ir on itself. The slab was cut from the crystal at rev-vdW-DF2's lattice (a = 3.859 Å), and is 11.1 Å thick, with its lowest 67% of atoms held. In rev-vdW-DF2's tests of this slab with Cl, CO and an adatom, a finer k-mesh than the energies' moved an energy of adsorption by up to 0.02 eV (1.0%), a wider cell (where the site was the same) by 0.05 eV (2.3%), and more held layers by 0.06 eV (2.9%), where the percentages are of those energies' mean size.", "method": "Plane-wave PAW DFT. rev-vdW-DF2 made the structures and vibrations, from starts that learned potentials proposed, and r²SCAN+rVV10, optB88-vdW and RPBE are single points on those structures. optB88-vdW is close kin to rev-vdW-DF2, so their agreement shows little, and RPBE has no dispersion, so it binds large fragments too weakly. A star marks what is adsorbed. Each fragment is alone in its cell on a clean face, where a film that grows is crowded and rough. Energies are electronic, with no zero-point energy unless they say so. The slab is Ir96, with its lowest 64 atoms held, in a cell of 1.03 nm² by 27.5 Å, with a dipole correction. Its k-mesh is 2×2 shifted for structures and 3×3 shifted for energies, which are extrapolated from a Gaussian smearing of 0.2 eV. Each energy had a search for lower electronic states. rev-vdW-DF2's also tested for a magnet, and the other methods have spin only where it found one. Free molecules and solids were relaxed in rev-vdW-DF2 too, in cells and meshes of their own, and each method has one cutoff for them and the slab. Atoms count as bonded within 1.22 times the sum of their covalent radii plus 0.1 Å, and hollows of different stacking aren't told apart. Wavenumbers are with the slab held still, so by the reduced mass the stretch of a bond to one of its atoms is too low, by up to about half where that atom is much the lighter.", "search": "The learned potential PET-MAD relaxed 32 starts, which were made by docking it at random sites. It then tried 16 changes to the lowest. Another learned potential relaxed 96 more starts. DFT relaxed 2 of the proposed structures.", "known_errors": ["Against 9 binding energies of H, O and small molecules on Ru, Rh and Ir, derived from measurements, the mean absolute error was 0.33 eV (29% of the mean size) in rev-vdW-DF2, 0.49 (43%) in r²SCAN+rVV10, 0.33 (29%) in optB88-vdW and 0.29 (25%) in RPBE. In rev-vdW-DF2, all of them were too strong. RPBE's error is mostly that of NH₃ and two alkanes, which it binds too weakly or not at all. In rev-vdW-DF2, 7 differences between them of over 0.2 eV (0.61 on average) were 25% off, and 100% had the right sign. So rev-vdW-DF2 missed our pass mark (0.2 eV and 25%, with differences under 50% off and 85% right in sign). Trends between faces are barely tested. No measured case had a halogen, a precursor or a large ligand, or was on Mo or a compound.", "A random 75 early fragments were searched again, about three times as hard and from another seed. In rev-vdW-DF2 that found a state over 0.1 eV lower (3% of a mean formation energy) in 6 of them, by at most 0.8 eV. The larger ones among them had had about 50 to 65 starts on PET-MAD, where later ones have 112."], "adsorption_energy_eV": {"reaction": "CH3(g) → CH3*", "unpaired_electrons_in_the_gas": 1, "rev-vdW-DF2": -2.22, "r²SCAN+rVV10": -2.16, "optB88-vdW": -2.19, "RPBE": -1.69, "range": "0.53 eV, 26% of their mean size (0.06 eV without RPBE)", "signs": "agree"}, "formation_energy_eV": {"reaction": "CH4(g) → CH3* + 0.5 H2(g)", "rev-vdW-DF2": 0.24, "r²SCAN+rVV10": 0.19, "optB88-vdW": 0.22, "RPBE": 0.68, "range": "0.49 eV, 147% of their mean size (0.05 eV without RPBE)", "signs": "agree"}, "desorption": {"about": "Whole, by detailed balance with an ideal gas, assuming that every collision sticks with no barrier, on 15 sites a nm². It may react sooner. The adsorbate's atoms vibrate harmonically on a rigid slab, with imaginary modes and those under 50 cm⁻¹ raised to that, which understates the entropy of what is loosely bound.", "°C": [200, 300, 400], "rev-vdW-DF2_zero_point_change_on_adsorbing_eV": 0.15, "free_energy_of_adsorption_at_10_Pa_eV": {"rev-vdW-DF2": [-1.03, -0.81, -0.58], "r²SCAN+rVV10": [-0.97, -0.74, -0.52], "optB88-vdW": [-1.0, -0.78, -0.55], "RPBE": [-0.5, -0.27, -0.05]}, "log10_rate_constant_per_s": {"rev-vdW-DF2": [-6.7, -2.8, -0.1], "r²SCAN+rVV10": [-6.0, -2.2, 0.4], "optB88-vdW": [-6.3, -2.5, 0.1], "RPBE": [-1.0, 1.9, 3.9], "range": [5.7, 4.7, 4.0], "range_without_RPBE": [0.7, 0.6, 0.5]}}, "in_rev-vdW-DF2": {"bonded": "C to 1 Ir", "bonds_to_the_slab_Å": {"C1–Ir(s)": [2.12]}, "own_bonds_Å": {"C1–H2": 1.1, "C1–H3": 1.1, "C1–H4": 1.1}, "bader_charge_e": -0.1, "bader_charges_e": {"C1": -0.15, "H2": 0.02, "H3": 0.02, "H4": 0.02}, "work_function_eV": {"clean": 5.75, "with_it": 5.55}, "d_band_centre_of_the_bonded_atoms_when_clean_eV": -2.13, "largest_move_of_a_slab_atom_Å": 0.13, "wavenumbers_cm-1": "37 112 115 475 743 744 1175 1384 1385 2936 3027 3028", "poses_and_their_eV_above_it_on_the_structures_mesh": [["C to 1 Ir", 0.0], ["C to 2 Ir; H to 1 Ir", 0.17]], "structure_Å": "C1 0.00 0.00 2.25; H2 0.08 -1.04 2.61; H3 0.86 0.58 2.61; H4 -0.93 0.45 2.61; Ir(s) -0.01 0.01 0.13"}, "run_times": ["a search for a fragment's poses with the learned potential PET-MAD (100 atoms): 99 s on 16 vCPUs (AMD EPYC).", "relaxations with a learned potential, and not DFT (100 atoms): 7 s on one shared H100.", "rev-vdW-DF2 relaxation of a slab, 3 runs (96 to 100 atoms): 58 to 163 s each on 16 vCPUs (AMD EPYC).", "rev-vdW-DF2 single point on a slab, with a search for lower electronic states, 3 runs (96 to 100 atoms): 30 to 457 s each on 16 vCPUs (AMD EPYC).", "r²SCAN+rVV10 single point on a slab, with a search for lower electronic states, 2 runs (96 to 100 atoms): 195 to 206 s each on 16 vCPUs (AMD EPYC).", "optB88-vdW single point on a slab, with a search for lower electronic states, 2 runs (96 to 100 atoms): 52 to 69 s each on 16 vCPUs (AMD EPYC).", "RPBE single point on a slab, with a search for lower electronic states, 2 runs (96 to 100 atoms): 39 to 56 s each on 16 vCPUs (AMD EPYC).", "rev-vdW-DF2 force constants of an adsorbate by finite differences in the DFT code (100 atoms): 482 s on 16 vCPUs (AMD EPYC)."]}